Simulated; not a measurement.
{"formula": "VMo2O6", "space_group": "P4_2/mnm", "property": "surface energy and work function", "of": {"face": "(1 1 0)", "termination": "O, with 2 O at 0.11 Å beneath it as cut"}, "method": {"name": "r²SCAN on a slab", "program": "dft", "known_error": "In our r²SCAN tests on four faces of Fe and Ni, work functions were 0.25 to 1.0 eV too low, and Fe's mean surface energy matched measurement; other magnets' are untested."}, "notes": ["The slab was started in the crystal's magnetic order, and no other was tried at the face.", "The surface stress is rough: in our test on one face of a metal, it went from 0.8 to 1.9 N/m with the mesh and the thickness.", "The moments are sizes, for each element's outermost atoms, however deep those lie. Each is within a sphere whose radius is about 0.4 of its atom's shortest bond, so a change in that bond at the face changes the value by that alone.", "The cut breaks 7.0 Mo–O (1.98 Å) and 3.5 V–O (1.86 Å) bonds per nm², for the two new faces together.", "In r²SCAN+U (U = 1 eV on V and 2.7 eV on Mo) the crystal is a metal. Here it's relaxed and cut without the U, which our slabs keep only for closed shells, or for magnets with a clear gap. The slab's d or f electrons may still have settled in other orbitals than the crystal's, which isn't checked directly.", "The slab's atoms weren't shaken in DFT, so any distortion that orders the orbitals at the face may have been missed. In our tests with a U on six faces whose ions have a choice of orbitals, shaking lowered two surface energies, by 12 and 23%.", "The slab is bare and stoichiometric. A learned potential (PET-OMat) chose its cut and starting positions, from which r²SCAN relaxed it. A reconstruction may have been missed, and no other thickness was tried.", "The remaining notes are on the crystal's structure and ground state.", "Without a U, r²SCAN can turn an insulating oxide or halide with moments into a metal.", "r²SCAN can give a metal moments that are too large, or that the real one lacks, and can choose the wrong order."], "values": {"surface_energy_J_per_m2": 0.92, "work_function_eV": 5.14, "tensile_surface_stress_averaged_over_directions_N_per_m": 0.0, "outer_atoms_move_out_from_slab_middle_A": {"O": -0.11}, "moment_within_spheres_of_topmost_atoms_μB": {"V": 1.35}, "their_moment_within_spheres_in_the_crystal_μB": {"V": 1.14}}, "structure": {"cell": {"a": 4.738, "c": 8.512}, "sites": [["V", "2a", 0, 0, 0], ["Mo", "4e", 0, 0, 0.3487], ["O", "4f", 0.278, 0.278, 0], ["O", "8j", 0.2943, 0.2943, 0.3306]], "relaxed_in": "r²SCAN", "starting_structure": "a calculated one from the Alexandria database", "slab": {"atoms": 72, "thickness_A": 13.4, "surface_cell": {"a": 6.7, "b": 8.51, "gamma": 90.0}}}, "ground_state": {"method": "r²SCAN", "program": "dft", "energy_above_hull_meV_per_atom": 29, "magnetic_order": "antiferromagnetic"}, "run_times": {"this_property": ["The learned potential PET-OMat, first guess at the structure, which DFT may not use (18 atoms): 8 s on 4 vCPUs (Intel Xeon).", "The learned potential PET-OMat, screening and relaxations of candidate slabs, 4 runs: from 81 s (at most 96 atoms, 1 face) to 4.8 min (at most 96 atoms, 8 faces) on 16 vCPUs (AMD EPYC), summing to 13 min.", "r²SCAN relaxation in a fixed cell, 4 runs (spin-polarised, cell with vacuum): from 2.1 min (36 atoms, 64 k-points, 9 steps) to 13 min (54 atoms, 40 k-points, 24 steps) on 16 vCPUs (AMD EPYC), summing to 23 min.", "r²SCAN single point, 8 runs (spin-polarised): from 40 s (18 atoms, 1,152 k-points) to 3.8 min (54 atoms, 84 k-points, cell with vacuum) on 16 vCPUs (AMD EPYC), summing to 16 min.", "Together these used 14 vCPU-hours.", "These runs were for 4 cuts of its faces together."]}}